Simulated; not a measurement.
{"formula": "CsMo3Te3", "space_group": "P6_3/m", "property": "band gap", "method": {"name": "HSE06, without phonons or spin–orbit coupling, but for the values that name the coupling", "program": "dft", "known_error": "In our tests HSE06 closed several narrow gaps, of up to 0.3 eV, and an optical one of 0.75 eV. A zero can also be false where the real crystal has a lower symmetry."}, "notes": ["The calculation keeps the crystal's symmetry, so it could miss a gap that needs orbitals or charges to order, or atoms to pair."], "caution": "The crystal's structure or ground state is in some doubt; see the notes after the results.", "structure": {"cell": {"a": 10.143, "c": 4.589}, "sites": [["Cs", "2c", "1/3", "2/3", 0.25], ["Mo", "6h", 0.0226, 0.1603, 0.25], ["Te", "6h", 0.3428, 0.2941, 0.25]], "relaxed_in": "r²SCAN+rVV10", "starting_structure": "a calculated one from the Open Quantum Materials Database"}, "values": {"band_gap_eV": 0.0, "band_gap_with_spin_orbit_eV": 0.0}, "ground_state": {"method": "r²SCAN+rVV10", "program": "dft", "energy_above_hull_meV_per_atom": 0, "band_gap_eV": 0.0, "band_gap_with_spin_orbit_eV": 0.0, "magnetic_order": "none"}, "notes_on_the_results": {"notes": ["The bands touch, cross or nearly do, so any gap is under 0.05 eV.", "The band edges aren't followed once the gap has closed, so how far the bands overlap or have crossed is unknown.", "When HSE06 is made self-consistent with spin–orbit coupling, any gap is still under 0.05 eV.", "The remaining notes are on the crystal's structure and ground state.", "The ground state's bands, in r²SCAN+rVV10, touch or overlap only slightly, and that functional can close a real gap."]}, "run_times": {"this_property": ["HSE06 single point with band energies (14 atoms, 54 k-points, bands at 6 k-points): 4.3 min on 16 vCPUs (AMD EPYC).", "HSE06 single point (14 atoms, 54 k-points): 2.5 min on 16 vCPUs (AMD EPYC).", "HSE06+SOC single point with band energies (14 atoms, 54 k-points, bands at 1 k-point): 23 min on 16 vCPUs (AMD EPYC).", "Together these used 8.0 vCPU-hours."]}}